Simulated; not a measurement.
{"formula": "Nd2Cu(SO4)2(TeO3)2", "space_group": "P-1", "property": "lattice thermal conductivity", "of": {"temperature_K": 600}, "method": {"name": "the phonons' Boltzmann equation with three-phonon, four-phonon and isotope scattering but none by spins, and wave-like tunnelling between branches, on forces from r²SCAN", "program": "Our DFT code, and phono3py 4.13, with our own scripts for the force constants, the four-phonon rates and the isotopes' scattering", "known_error": "In our test of r²SCAN near 300 K on 7 crystals with such strongly damped phonons, it was typically a factor of 1.4 from the measured value, and mostly too low. None of those was a metal or a magnet, or held hydrogen. Our first tests had four-phonon rates from the quartic constants alone. With this record's method, on r²SCAN's or r²SCAN+rVV10's forces from our DFT code, 68 crystals' conductivities near 300 K lay a median of 12% above their measured values, and missed them by a factor of 1.3 on average. Most of those have no molecular ion."}, "notes": ["The conductivity is a mean over directions, for the perfect lattice as it is at 0 K, whether or not that survives to this temperature.", "The force constants were fitted to the forces in 70 randomly displaced supercells, with Born charges found by perturbation theory in our DFT code with PBEsol+U, on the crystal as relaxed in that, with a U of 7 eV on Cu.", "The forces are those of the antiferromagnetic state that was calculated, at 0 K. Heat that the spins carry is left out, and so is their scattering of phonons. That scattering would lower the lattice's part, above all where the spins are disordered. In our test at 300 K, MnF₂, MnO and MnTe, and NiO and Fe₂O₃ with a U, came out at 0.7 to 1.4 times their measured conductivities, but Cr₂O₃ at 3.4 times.", "The strongest bonds set the cubic forces' share, which says little of a loosely held atom.", "The carriers' medians are weighted by the heat that each mode carries, and that of the free path needn't be the product of the other two. These medians follow whichever modes still carry the heat, so more scattering can raise them.", "Branches are counted from the lowest at each wavevector.", "The phonons' mesh has 315 wavevectors, and a listed mode's share of the heat is that of all its equivalent wavevectors together. The modes nearest Γ also stand for the longer waves that the mesh misses, so their shares, and those of the lowest frequencies, depend on the mesh.", "Tunnelling between branches is in the conductivity, and is left out of the shares of the heat and of the medians.", "The 4f levels of Nd, which scatter phonons and hold heat in a real crystal, are left out.", "An element's sites are numbered in the order in which the structure lists them.", "The heat capacity and the diffusivity too are the vibrations' alone.", "Wavevectors q are in the reciprocal axes of the conventional cell.", "Our tests of these vibrations against measurement had no crystal with a partly filled 4f shell in the core.", "The values leave out spin–orbit coupling.", "The remaining notes are on the crystal's structure and ground state.", "Nd is calculated as trivalent, with its 4f electrons held in the core, so their moment and levels are left out. Its PAW file is pslibrary's, regenerated with an added f projector that was set by agreement with VASP.", "The ground state's values with spin–orbit coupling are our DFT code's without it, plus the changes that VASP finds in r²SCAN, since our DFT code can't add it with our PAW files that hold 4f electrons in the core.", "r²SCAN can choose the wrong magnetic order, or give one to a crystal that really has none."], "caution": "Some of these results are doubtful; see the notes after them.", "values": {"conductivity_W_per_m_K": 1.4, "conductivity_by_axis_W_per_m_K": {"a": 1.7, "b": 1.1, "c": 1.2}, "principal_conductivities_W_per_m_K": [0.98, 1.4, 1.8], "isotopically_pure_conductivity_W_per_m_K": 1.4, "conductivity_in_100_nm_grains_W_per_m_K": 1.3, "conductivity_by_axis_within_one_100_nm_grain_W_per_m_K": {"a": 1.6, "b": 1.0, "c": 1.0}, "frequency_below_which_heat_is_carried_in_100_nm_grains_cm-1": {"50%": 51, "90%": 404}, "percent_of_heat_by_the_lowest_three_branches_in_100_nm_grains": 64, "lattice_thermal_diffusivity_mm2_per_s": 0.54, "isochoric_heat_capacity_MJ_per_m3_K": 2.61, "heat_carriers": {"median_free_path_nm": 9.0, "median_speed_km_per_s": 2.2, "median_lifetime_ps": 3.6, "percent_of_heat_capacity_that_carries_half_the_heat": 0.84}, "frequency_below_which_heat_is_carried_cm-1": {"50%": 46, "90%": 299}, "percent_of_heat_by_frequency_cm-1": {"0 to 100": 76, "100 to 200": 10, "200 to 300": 4, "300 to 400": 1, "400 to 500": 2, "500 to 600": 1, "600 to 700": 2, "over 700": 4}, "percent_of_heat_by_branch": {"1": 24, "2": 26, "3": 19, "4": 2, "5": 2, "6": 2, "7 to 63": 25}, "modes_that_carry_the_most_heat": [{"branch": 3, "at": "q = (1/9, 0, 0)", "equivalent_wavevectors": 2, "frequency_cm-1": 34, "speed_km_per_s": 4.2, "lifetime_ps": 11, "percent_of_heat": 3.0}, {"branch": 3, "at": "q = (0, 1/7, 1/5)", "equivalent_wavevectors": 2, "frequency_cm-1": 37, "speed_km_per_s": 4.0, "lifetime_ps": 8.4, "percent_of_heat": 2.4}, {"branch": 3, "at": "q = (0, 1/7, 0)", "equivalent_wavevectors": 2, "frequency_cm-1": 29, "speed_km_per_s": 4.2, "lifetime_ps": 9.7, "percent_of_heat": 2.3}, {"branch": 2, "at": "q = (1/9, 1/7, 1/5)", "equivalent_wavevectors": 2, "frequency_cm-1": 25, "speed_km_per_s": 2.5, "lifetime_ps": 18, "percent_of_heat": 1.9}, {"branch": 2, "at": "q = (1/9, 0, 0)", "equivalent_wavevectors": 2, "frequency_cm-1": 21, "speed_km_per_s": 2.9, "lifetime_ps": 14, "percent_of_heat": 1.8}, {"branch": 1, "at": "q = (1/9, 1/7, 1/5)", "equivalent_wavevectors": 2, "frequency_cm-1": 22, "speed_km_per_s": 2.9, "lifetime_ps": 14, "percent_of_heat": 1.8}, {"branch": 2, "at": "q = (1/9, 0, 1/5)", "equivalent_wavevectors": 2, "frequency_cm-1": 24, "speed_km_per_s": 2.3, "lifetime_ps": 21, "percent_of_heat": 1.8}, {"branch": 3, "at": "q = (0, 0, 1/5)", "equivalent_wavevectors": 2, "frequency_cm-1": 36, "speed_km_per_s": 3.6, "lifetime_ps": 8.3, "percent_of_heat": 1.7}], "heat_capacity_weighted_anharmonic_linewidth_percent_of_frequency": 4.2, "cubic_forces_at_classical_thermal_displacements_percent_of_harmonic": 19, "four_phonon_percent_of_heat_carrying_phonons_scattering": 14, "tunnelling_percent_of_conductivity": 26}, "structure": {"cell": {"a": 5.232, "b": 8.027, "c": 8.329, "alpha": 62.01, "beta": 74.24, "gamma": 85.66}, "sites": [["Nd", "2i", 0.0685, 0.2489, 0.5198], ["Cu", "1a", 0, 0, 0], ["Te", "2i", 0.4912, 0.7333, 0.1467], ["S", "2i", 0.2532, 0.7444, 0.7562], ["O", "2i", 0.1339, 0.7461, 0.9353], ["O", "2i", 0.1488, 0.5838, 0.7466], ["O", "2i", 0.1799, 0.9163, 0.5977], ["O", "2i", 0.2547, 0.9279, 0.1496], ["O", "2i", 0.2649, 0.5641, 0.3815], ["O", "2i", 0.2706, 0.1842, 0.7669], ["O", "2i", 0.4553, 0.2594, 0.2777]], "relaxed_in": "r²SCAN", "starting_structure": "a measured one from the Crystallography Open Database"}, "ground_state": {"method": "r²SCAN", "program": "our DFT code", "energy_above_hull_meV_per_atom": 0, "magnetic_order_without_4f_moments": "antiferromagnetic"}, "notes_on_the_results": {"notes": ["The isotopes' scattering is by Tamura's formula, with each atom's density of modes from our own sum over 15,873 wavevectors, in place of phono3py's widths.", "The four-phonon rates are our own sum of the golden rule. Beside the quartic constants, their amplitude has the cubic ones in second order, which cancel much of the quartic term where stiff bonds swing.", "Resonances, which the three-phonon rates already count, are subtracted from the four-phonon ones, and a rate that then falls below zero is set to zero.", "The direction of the lowest principal value lies 31° from b.", "The conductivity would be 13% higher without four-phonon scattering, and 1% lower in the relaxation-time approximation.", "Our own correction for the longest sound waves, which phono3py's mesh samples poorly, gives 11% of the conductivity.", "The grains' walls are taken to scatter every phonon. The conductivity in grains includes 0.37 W/(m K) of tunnelling, which was calculated again with the walls' scattering added to the modes' widths. The values by axis within one grain include tunnelling.", "Tunnelling isn't calculated again for the mean values without four-phonon scattering and with one isotope of each element, but is held at 0.37 W/(m K).", "By the fitted force constants, the lowest optical mode at Γ is 69 cm⁻¹, with 53% of its kinetic energy on O (22% on O2 and 16% on O7) and 32% on Nd; and the lowest mode of the waves that double the cell, at q = (0, 1/2, 0), is 33 cm⁻¹, with 32% of its kinetic energy on Nd, 26% on O and 25% on Te. Under 40 cm⁻¹ the fit can be off by tens of cm⁻¹, and can hide a weak instability. A mode can be low because its atoms are heavy, so these shares needn't show which atom is held most loosely.", "At 600 K its phonons are strongly damped. Heat then also shifts their frequencies, which is left out, and can change the value by a third or more.", "A separate calculation of its harmonic spectrum, by frozen waves, found no imaginary mode at its own wavevectors.", "The remaining notes are on the crystal's structure and ground state.", "Without a U, the gap in r²SCAN of a compound with moments on an open d shell can be several times too narrow."]}, "run_times": {"this_property": ["Drawing of randomly displaced supercells: 9 s on 4 vCPUs (AMD EPYC).", "Our DFT code, r²SCAN single point, 74 runs (spin-polarised): from 31 s (168 atoms, 2 k-points) to 5.7 min (210 atoms, 9 k-points) on 16 vCPUs (AMD EPYC), summing to 1.8 h.", "Our DFT code, PBEsol+U single point, 3 runs (42 atoms, spin-polarised): from 52 s (3×3×3 k-mesh) to 2.0 min (72 k-points) on 16 vCPUs, summing to 3.8 min.", "Our DFT code, PBEsol+U search for the lowest filling of the orbitals (42 atoms, 4 k-points, spin-polarised, light settings): 33 s on 4 vCPUs (AMD EPYC).", "Our DFT code, PBEsol+U relaxation (42 atoms, 3×3×3 k-mesh, spin-polarised, 10 steps): 5.9 min on 16 vCPUs (AMD EPYC).", "Our DFT code, PBEsol+U single point with band energies, 2 runs (42 atoms, 72 k-points, spin-polarised): 2.3 min (bands at 54 k-points) and 4.2 min (bands at 97 k-points) on 16 vCPUs (AMD EPYC).", "Our DFT code, PBEsol+U DFPT permittivity and Born charges with their ground state (42 atoms, 36 k-points, 4×4×4 k-mesh for the field's response in a reduced basis, spin-polarised): 12 min on 32 vCPUs (AMD EPYC).", "phono3py and our own script, phonon Boltzmann transport with three-phonon scattering and randomly sampled four-phonon processes, after a fit of force constants to given forces (21 atoms, 315 three-phonon q-points): 33 min on 16 vCPUs (AMD EPYC).", "Together these used 48 vCPU-hours."]}}